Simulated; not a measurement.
{"formula": "Sr2MgAs2", "space_group": "Cmc2_1", "property": "electronic permittivity and Born charges", "method": {"name": "HSE06 perturbation theory, with the ions held, on the structure from r²SCAN+rVV10", "program": "dft", "known_error": "In our tests of HSE06 on 19 crystals without moments, the electronic permittivity was typically 2% from the measured one, and at worst 35% too low."}, "notes": ["The indices and the reflectance, at normal incidence, hold well below the gap and above the vibrations, and the polarisability is by Clausius and Mossotti's relation. A single permittivity is a mean over directions, and the single index and the reflectance follow from the mean electronic permittivity. The principal indices are listed lowest first, and the birefringence is their spread.", "Tensors have x along a and y in the plane of a and b, and a Born tensor is that of the atom at its site's listed position, with a row for each direction of the field. An element's sites are numbered in the structure's order.", "The structure's stability wasn't tested in HSE06.", "The remaining notes are on the crystal's structure and ground state.", "The gap in r²SCAN+rVV10 is typically 20 to 30% too narrow, by our tests."], "caution": "Some of these results are doubtful; see the notes after them.", "values": {"electronic_permittivity": 7.33, "refractive_index": 2.71, "principal_refractive_indices": [2.68, 2.717, 2.723], "birefringence": 0.043, "reflectance_below_the_gap": 0.212, "electronic_polarisability_Å3_per_formula_unit": 23.1, "electronic_permittivity_tensor": [[7.42, 0, 0], [0, 7.18, 0], [0, 0, 7.38]], "born_charges_e": [{"site": "Sr1", "mean": 2.04, "tensor": [[2.22, 0, 0], [0, 1.53, -0.12], [0, -0.13, 2.38]]}, {"site": "Sr2", "mean": 2.33, "tensor": [[2.25, 0, 0], [0, 2.84, -0.46], [0, -0.47, 1.89]]}, {"site": "Mg", "mean": 1.7, "tensor": [[1.92, 0, 0], [0, 1.5, -0.06], [0, 0.16, 1.66]]}, {"site": "As1", "mean": -3.01, "tensor": [[-3.26, 0, 0], [0, -3.06, -0.2], [0, -0.05, -2.72]]}, {"site": "As2", "mean": -3.05, "tensor": [[-3.13, 0, 0], [0, -2.82, 0.44], [0, 0.19, -3.22]]}]}, "structure": {"cell": {"a": 4.438, "b": 16.758, "c": 7.66}, "sites": [["Sr", "4a", 0, 0.0366, 0], ["Sr", "4a", 0, 0.2037, 0.3339], ["Mg", "4a", 0, 0.405, 0.1493], ["As", "4a", 0, 0.1713, 0.7329], ["As", "4a", 0, 0.44, 0.7966]], "relaxed_in": "r²SCAN+rVV10", "starting_structure": "a calculated one, made by putting other elements into a structure from the Materials Project or the Crystallography Open Database and relaxing it with the learned potential PET-OMat"}, "ground_state": {"method": "r²SCAN+rVV10", "program": "dft", "energy_above_hull_meV_per_atom": 0, "magnetic_order": "none"}, "notes_on_the_results": {"notes": ["Those differ slightly, which adds to the error of any difference between the runs, and can by itself fail a check.", "The field's k-mesh was a little too coarse. So HSE06's response is corrected by two thirds of the change that r²SCAN shows from that mesh to a converged one, since HSE06's electronic permittivity changed by about that share in our tests. Uncorrected, the mean electronic permittivity is 7.12."]}, "run_times": {"this_property": ["HSE06 single point (10 atoms, 24 k-points): 30 s on 16 vCPUs (Intel Xeon).", "HSE06 DFPT permittivity and Born charges with their ground state (10 atoms, 24 k-points): 14 min on 16 vCPUs (Intel Xeon).", "r²SCAN DFPT permittivity and Born charges with their ground state (10 atoms, 24 k-points): 2.9 min on 4 vCPUs (Intel Xeon).", "r²SCAN DFPT permittivity and Born charges with their ground state (10 atoms, 48 k-points, 162-point k-mesh for the density and further k-points of its own for the field's response): 80 s on 16 vCPUs (AMD EPYC).", "Together these used 4.5 vCPU-hours."]}}